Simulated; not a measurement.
{"formula": "BaSb2F8", "space_group": "C2/m", "property": "electric field gradients and quadrupole couplings", "method": {"name": "r²SCAN+rVV10", "program": "dft", "known_error": "In our tests on 74 crystals, 83 quadrupole couplings of various elements lay typically 10% from the measured ones, and within 25% four times in five, though small ones can be far off."}, "notes": ["The gradients are for atoms at rest. Vzz is the tensor's principal value of largest size. A coupling is the size of eQVzz/h, for the isotope's tabulated quadrupole moment Q (Stone, IAEA, INDC(NDS)-0833, 2021). A site's number counts its element's sites in the structure's order.", "Spin–orbit coupling is left out, which can move the gradients at and beside Sb. In our tests it moved some heavy elements' by next to nothing, and Bi's in Bi₂Se₃ by over half.", "The remaining notes are on the crystal's structure and ground state.", "The gap of a halide in r²SCAN+rVV10 is typically 25 to 35% too narrow, by our tests."], "caution": "Some of these results are doubtful; see the notes after them.", "structure": {"cell": {"a": 11.648, "b": 6.778, "c": 4.366, "beta": 100.46}, "sites": [["Ba", "2a", 0, 0, 0], ["Sb", "4i", 0.3399, 0, 0.518], ["F", "4i", 0.2313, 0, 1.1137], ["F", "4i", 0.4524, 0, 0.2225], ["F", "8j", 0.1234, 0.1975, 0.5347]], "relaxed_in": "r²SCAN+rVV10", "starting_structure": "a calculated one from the Alexandria database"}, "values": {"sites": {"Ba": {"Vzz_1e21_V_per_m2": 15.8, "asymmetry": 0.94, "isotope": "137Ba", "quadrupole_coupling_size_MHz": 89.9, "highest_NQR_line_MHz": 51.1}, "Sb": {"Vzz_1e21_V_per_m2": -30.2, "asymmetry": 0.29, "Vzz_axis": "at 48° to its shortest bond (to F)", "isotope": "121Sb", "quadrupole_coupling_size_MHz": 397, "highest_NQR_line_MHz": 117}, "F1": {"Vzz_1e21_V_per_m2": 10.9, "asymmetry": 0.13}, "F2": {"Vzz_1e21_V_per_m2": 10.0, "asymmetry": 0.28}, "F3": {"Vzz_1e21_V_per_m2": 6.76, "asymmetry": 0.23}}}, "ground_state": {"method": "r²SCAN+rVV10", "program": "dft", "energy_above_hull_meV_per_atom": 43, "magnetic_order": "none"}, "notes_on_the_results": {"notes": ["By Löwdin's projections, Sb's p orbital along the axis of Vzz holds 0.64 electrons, and the two across it 0.43 each on average. These counts move charge from anions to cations, so they compare only between sites with like neighbours, and to about 0.03 electron. In our tests such counts followed large changes of a gradient, but not always those of about 10%.", "Where the asymmetry is near 1, Vzz's sign and axis say little.", "The remaining notes are on the crystal's structure and ground state.", "The crystal's relaxation moved far from the starting structure.", "The crystal's strongest bonds, judged by their lengths, formed layers before its relaxation, and now form a three-dimensional network."]}, "run_times": {"this_property": ["r²SCAN+rVV10 single point with electric field gradients (11 atoms, 243 k-points): 8 s on 16 vCPUs (AMD EPYC).", "r²SCAN+rVV10 single point (11 atoms, 243 k-points): 10 s on 16 vCPUs (AMD EPYC).", "Together these used 4.8 vCPU-minutes."]}}